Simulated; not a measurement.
{"formula": "NiRhIrPd", "space_group": "P4mm", "property": "orbital make-up of the electronic states", "method": {"name": "r²SCAN, with Löwdin's projections of the states", "program": "our DFT code", "known_error": "In our tests on 61 crystals, our DFT code and VASP agreed within 0.05 eV on a centre and 1 point on a share nine times in ten, but another choice of orbitals often changes a share by 10 to 60% of itself, and typically moves a centre by 0.1 eV, or by 0.3 for an early metal's d and 0.7 for a metal's p."}, "notes": ["Our DFT code projects the states on free atoms' orbitals, made orthogonal by Löwdin's method, and our own script averages over energy, so counts and shares are approximate.", "A shell's centre is the mean energy of the middle 80% of its filled states, over all its element's atoms, and its marks are the means around their 10% and 90% points. Its count includes its share of the bonds, so a formally empty shell has one too.", "Energies are from the Fermi level, and states are counted down to −12 eV. A shell may have gaps between its marks, so its centre is a mean and needn't be a level. Weight in a distant band can pull a mark far out, and the centre too.", "Densities of states are of both spins, and are converged to about 5%, except beside narrow peaks and in dips. Those at the Fermi level are averaged over about 0.1 eV, so beside a steep edge they take in its tail.", "The rest of the states lies in shells that aren't named, such as most elements' outer s, or in no orbital, as between the atoms. Most metals' empty p shells aren't projected on, so their neighbours' counts and shares take in part of that weight.", "These states are calculated without spin–orbit coupling, which would split Ir 5d.", "The remaining notes are on the crystal's structure and ground state.", "r²SCAN can give a metal moments that are too large, or that the real one lacks, and can choose the wrong order."], "caution": "The crystal's structure or ground state is in some doubt; see the notes after the results.", "structure": {"cell": {"a": 2.701, "c": 7.352}, "sites": [["Ni", "1a", 0, 0, 0], ["Rh", "1a", 0, 0, 0.4823], ["Ir", "1b", 0.5, 0.5, 0.2307], ["Pd", "1b", 0.5, 0.5, 0.7556]], "relaxed_in": "r²SCAN", "starting_structure": "a calculated one from the Alexandria database"}, "values": {"filled_shells": {"Ni 3d": {"electrons_per_atom": 8.7, "centre_eV": -1.98, "lower_mark_eV": -4.2, "upper_mark_eV": -0.5}, "Rh 4d": {"electrons_per_atom": 8.2, "centre_eV": -3.0, "lower_mark_eV": -5.7, "upper_mark_eV": -0.6}, "Ir 5d": {"electrons_per_atom": 7.8, "centre_eV": -3.85, "lower_mark_eV": -6.3, "upper_mark_eV": -0.8}, "Pd 4d": {"electrons_per_atom": 9.3, "centre_eV": -3.12, "lower_mark_eV": -5.1, "upper_mark_eV": -0.9}}, "states_at_the_fermi_level_per_eV_per_atom": 1.01, "mean_states_per_eV_per_atom_in_ranges_from_the_fermi_level": {"−1.5 to 0 eV": 1.5, "−0.3 to 0 eV": 1.14, "0 to 0.3 eV": 1.09, "0 to 1.5 eV": 0.81}, "shares_at_the_fermi_level_percent": {"Rh 4d": 27, "Ir 5d": 25, "Ni 3d": 24, "Pd 4d": 16, "the rest": 7}, "states_at_the_fermi_level_per_eV_per_atom_of_its_element": {"Ni 3d": 0.96, "Rh 4d": 1.1, "Ir 5d": 1.03, "Pd 4d": 0.66}}, "ground_state": {"method": "r²SCAN", "program": "our DFT code", "energy_above_hull_meV_per_atom": 51, "magnetic_order": "antiferromagnetic", "kind_of_order_is_decided_in_this_method": false}, "notes_on_the_results": {"notes": ["Within 1.5 eV of the Fermi level the density of states, per eV and atom and averaged over about 0.1 eV, is highest (1.84) at −1.45 eV. Within 1.5 eV of the Fermi level it is lowest (0.28) at the upper end of that range.", "The remaining notes are on the crystal's structure and ground state.", "The magnetic order is undecided, since the lowest states are too close to rank with confidence."]}, "run_times": {"this_property": ["Our DFT code, r²SCAN single point with density of states (8 atoms, 507 k-points, 2,880-point k-mesh for the density of states, spin-polarised): 43 s on 16 vCPUs (AMD EPYC)."]}}